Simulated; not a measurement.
{"property": "core-level binding energies and their shifts (XPS)", "surface": "bare Rh(111)", "species": "Br2 (bromine), after a reaction on the surface. It is split into 2 × Br (bonded to the surface's Rh). Within the adsorbate 1 Br–Br bond opened.", "structure_from": "r²SCAN+rVV10 in our DFT code relaxed it, after a search with a learned potential. That search was for the whole adsorbate and met this product on the way, so other products may lie lower, and the barrier to it wasn't calculated. In that functional it lies at -4.83 eV from the clean slab and the free adsorbate.", "series": ["Core levels of the products of the adsorption of the halogens on bare Rh(111), changing the halogen", "Core levels of the products of the adsorption of Br2 on the close-packed faces of bare metals, changing the metal"], "slab": "The slab was cut from the bulk crystal, with 4 atomic layers. The lowest 2 are held at the bulk's places. Here its cell has 64 Rh and 2 Br in all, on 0.99 nm², which makes 1.01 of the added species per nm².", "definition": "A binding energy is the energy that takes one electron out of that atom's core shell, with the other electrons relaxed and the nuclei held, as in the main line of an X-ray photoelectron spectrum (XPS). It counts from the Fermi level. For a shift from a gas, the clean face's work function is added. A shift is this line less the other, so that a positive one is a higher binding energy. Its initial-state part is the change in the depth of the shell's Kohn–Sham level without a hole, and its final-state part is the rest, which is negative where the hole is better screened. Satellites, multiplets and vibrations are left out.", "method": "Plane-wave PAW DFT in VASP 6.6.1, in r²SCAN, RPBE and PBEsol, all on that one structure, with a cutoff of 450 eV, real-space projectors, Gaussian smearing of 0.15 eV, a Γ-centred 3×3 mesh, and the Coulomb kernel cut off across the vacuum. The PAW files are Rh and Br_GW. Each energy is the difference of two self-consistent total energies, with and without the hole (ΔSCF). The hole is spherical and has no spin, and the rest of the core is frozen. The runs have no spin. The electron goes to the Fermi level. Our own classical correction, for a charge and its mirror image with the calculated dipole, takes out the repulsion of the hole's periodic images. Charges are Bader's, from critic2, and count the hole's own. They're only a rough guide to a shift, since a hole makes its atom's basin swell, and the border between two atoms of one element moves easily. So a species' gain of Bader electrons overstates what the hole draws from the slab, most of all where its atom is bonded to the surface. A bond here is a distance within about 0.4 Å of the sum of two covalent radii.", "scale": "The calculation gives only differences, so each functional is made to match one measured line of each element, which no shift depends on: Br 3d5/2 at 77.36 eV in HBr gas (as given by Beach, 1985); Rh 3d5/2 at 307.2 eV from the Fermi level in rhodium (as given by the X-Ray Data Booklet).", "known_errors": "Our lab check was on faces of metals, clean and with atoms or small molecules. r²SCAN missed 19 measured shifts of the substrate's own top atoms by 0.07 eV on average, or 20% of their mean size (RPBE by 0.06 eV and PBEsol by 0.06 eV), and by 0.1 at most, and had the right sign in 15 of the 15 of 0.2 eV or more. It missed 34 binding energies by 0.20 eV on average, or 0.05% (RPBE by 0.26 eV and PBEsol by 0.27 eV), and by 0.7 at most. In a change of those from one species or surface to another it missed by 0.29 eV, or 23% of the changes' mean size. That met our own marks. On the molecules by which we chose the PAW files, r²SCAN's shifts differed on average from those of all-electron PySCF, whose whole core relaxes, by 0.08 eV for Br (3%; 4 molecules; 0.01 eV in the final-state part alone). No all-electron calculation has tested the frozen core of Rh. In tests on Al, Cu or Ru, a line moved by 0.02 eV on average and 0.07 at most with the holes twice as far apart, at the same coverage (6 holes, in PBEsol); by 0.01 eV on average and 0.02 at most with a finer k-mesh (6 holes, in PBEsol); by 0.04 eV on average and 0.14 at most with a cutoff of 600 eV and exact projectors (6 holes, in r²SCAN). At the top of a tall species the holes' distance moved one by 0.11 eV. No thicker slab of a metal was tested. No shift of a surface species from a free molecule was checked against measurements, and such a one also has the error of the face's vacuum level. The lines are for this coverage, and include the field of the species in the other cells. In three PBEsol tests outside metals, a quarter of the coverage moved a line by 0.14 to 0.37 eV, or 14 to 27% of the species' change to the vacuum level. A line also depends on its structure: bonds 0.02 Å shorter moved one molecule's Hf 4f by 0.22 eV.", "substrate": {"about": "Its own lines are of a hole in a supercell of 64 atoms of the bulk crystal, at the slab's calculated lattice. The scales' crystals have lattices of their own, so even a pure metal's line can differ a little from the one that sets its scale.", "binding_energy_eV": {"Rh 3d5/2": {"r²SCAN": 307.22, "RPBE": 307.22, "PBEsol": 307.22}}, "clean_face's_work_function_eV": {"r²SCAN": 5.14, "RPBE": 4.97, "PBEsol": 5.29}, "work_function_with_the_species_in_r²SCAN_eV": 4.94}, "lines": [{"line": "Br 3d5/2", "atom": "Br1", "which_is": "Br, bonded to 3 Rh of the surface", "atoms_like_it_with_itself": 2, "bond_lengths_ang": {"surface Rh": [2.53, 2.54, 2.56]}, "height_over_the_clean_face's_outermost_heavy_atom_ang": 2.0, "binding_energy_eV": {"r²SCAN": 69.04, "RPBE": 69.15, "PBEsol": 69.15}, "shifts": [{"from": "free Br2's Br bonded to Br", "eV": {"r²SCAN": -3.3, "RPBE": -3.28, "PBEsol": -3.03}, "initial-state_part_in_r²SCAN_eV": 0.25, "final-state_part_in_r²SCAN_eV": -3.55}], "in_r²SCAN": {"bader_charge_without_and_with_the_hole_e": [-0.27, 0.06], "species'_gain_of_bader_electrons_with_the_hole": 0.69, "correction_for_the_hole's_images_already_included_eV": -0.01}}, {"line": "Rh 3d5/2", "atom": "Rh2", "which_is": "surface Rh bonded to 9 Rh, and to Br of the species", "atoms_like_it_with_itself": 6, "bond_lengths_ang": {"Rh": "2.66 to 2.74", "species Br": [2.53]}, "height_over_the_clean_face's_outermost_heavy_atom_ang": 0.0, "binding_energy_eV": {"r²SCAN": 306.88, "RPBE": 306.88, "PBEsol": 306.88}, "shifts": [{"from": "the substrate's own line", "eV": {"r²SCAN": -0.34, "RPBE": -0.34, "PBEsol": -0.33}, "initial-state_part_in_r²SCAN_eV": -0.4, "final-state_part_in_r²SCAN_eV": 0.06}], "in_r²SCAN": {"bader_charge_without_and_with_the_hole_e": [0.03, -0.09], "range_of_the_like_atoms'_initial-state_shifts_from_this_one_eV": [-0.1, 0.02], "correction_for_the_hole's_images_already_included_eV": 0.0}}], "agreement_of_the_functionals": {"shifts_whose_sign_they_agree_on": 2, "shifts_whose_sign_they_disagree_on": 0, "their_mean_span": "0.14 eV, or 8% of the shifts' mean size"}, "clean_face's_top_atoms'_binding_energies_in_r²SCAN_eV": ["Rh bonded to 9 Rh, 0.0 Å deep: 306.79", "Rh bonded to 12 Rh, 2.2 Å deep: 307.41"], "structure": {"about": "In Å, with z along the outward normal. The atoms with lines are numbered, and the rest of the species and the slab's nearest atoms follow.", "cell_ang": [[10.714, 0.0, 0.0], [-5.357, 9.279, 0.0], [0.0, 0.0, 19.0]], "atoms": ["Br1 0.00 0.00 0.00", "Rh2 1.35 -0.76 -2.00", "Br 2.68 3.15 -0.04", "Rh 4.05 3.92 -2.02", "Rh 1.29 3.93 -2.01", "Rh -1.37 -0.75 -2.00", "Rh 2.70 1.55 -2.03", "Rh -0.04 1.59 -2.01", "Rh 2.67 0.04 -4.17", "Rh 2.68 -3.07 -2.05", "Rh 1.33 -2.28 -4.20", "Rh 4.03 -0.76 -2.05", "Rh 0.00 -3.09 -2.07", "Rh -0.01 0.03 -4.20"]}, "run_times": ["the ground state of a slab in VASP, in PBEsol and then RPBE and then r²SCAN (66 atoms): 1,123 s on 16 vCPUs (AMD EPYC).", "a core hole of a slab in VASP, in PBEsol and then RPBE and then r²SCAN, 2 runs (66 atoms): 1,688 to 1,749 s each on 16 vCPUs (Intel Xeon)."]}